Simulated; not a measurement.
{"formula": "K2Mn3(HPO3)4", "space_group": "R-3m", "property": "magnetic ground state among collinear orders", "method": {"name": "r²SCAN+U (U = 1.7 eV on Mn)", "program": "dft", "known_error": "On oxides and halides with a U in our tests, it told rightly whether a magnet has a net moment or is an antiferromagnet in 158 of 184, missed measured ordered moments by 0.3 μB on average, and gave an order to 10 of 11 that really have none. Its competing phases and elements may have used one too. Put on one zero, their energies agreed within 0.13 meV per atom in nine of ten, but about one magnetic run in fifty ended in another state."}, "notes": ["The moments are spins alone, and a site's is that within a sphere whose radius is about 0.4 of its atom's shortest bond.", "A label such as Mn1 counts that element's sites, in the structure's order.", "In our tests on oxides of divalent Mn or Ni, the gap in r²SCAN with a U was mostly too narrow, by up to 1.8 eV."], "caution": "Some of these results are doubtful; see the notes after them.", "values": {"magnetic_order": "antiferromagnetic", "kind_of_order_is_decided_in_this_method": true, "net_moment_μB_per_formula_unit": 0.0, "site_moments_μB": {"Mn1": [4.31, -4.31], "Mn2": [4.24, -4.24]}, "list_of_orders": [{"order": "the ground state's order (spins opposed in all of the Mn1–Mn2 pairs at 3.00 Å, 2/3 of the Mn1–Mn1 pairs at 5.45 Å and 2/3 of the Mn2–Mn2 pairs at 6.56 Å)", "energy_meV_per_magnetic_atom": -14.9}, {"order": "spins opposed in all of the Mn1–Mn2 pairs at 3.00 Å, 2/3 of the Mn1–Mn1 pairs at 5.45 Å and 1/3 of the Mn2–Mn2 pairs at 6.56 Å", "energy_meV_per_magnetic_atom": -14.9}, {"order": "spins opposed in all of the Mn1–Mn2 pairs at 3.00 Å, none of the Mn1–Mn1 pairs at 5.45 Å and all of the Mn2–Mn2 pairs at 6.56 Å", "energy_meV_per_magnetic_atom": -12.8}, {"order": "parallel spins", "energy_meV_per_magnetic_atom": 0}]}, "structure": {"cell": {"a": 5.452, "c": 35.162}, "sites": [["K", "6c", 0, 0, 0.1868], ["Mn", "3a", 0, 0, 0], ["Mn", "6c", 0, 0, 0.0847], ["H", "6c", 0, 0, 0.3438], ["H", "6c", 0, 0, 0.4019], ["P", "6c", 0, 0, 0.304], ["P", "6c", 0, 0, 0.4417], ["O", "18h", 0.1547, 0.8453, 0.5455], ["O", "18h", 0.1564, 0.8436, 0.7077]], "relaxed_in": "r²SCAN+U (U = 1.7 eV on Mn)", "starting_structure": "a measured one from the Crystallography Open Database"}, "ground_state": {"method": "r²SCAN+U", "program": "dft", "energy_above_hull_meV_per_atom": 0}, "notes_on_the_results": {"notes": ["By their coarse meshes of k-points, the list's energies can be several meV off.", "Spins are opposed in all of the Mn1–Mn2 pairs at 2.98 Å.", "This is the lowest state found from 11 collinear starts. The list's distances and energies, per Mn, are from rougher runs with fewer k-points, on the structure relaxed from parallel spins. With the two compared states relaxed and with the full k-points, this state lies 15.5 meV per Mn below parallel spins. The list leaves out further states, from −12.8 up."]}}